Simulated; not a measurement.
{"formula": "Ca2ScPd9", "space_group": "P4/mmm", "property": "optical response and colour of a metal", "method": {"name": "r²SCAN", "program": "dft", "known_error": "In our tests on 21 metals, its reflectance near 633 nm missed the measured one by 4 percentage points in the median, but by 19 to 28 in copper, TiN and AuAl₂, and in an earlier test by 38 in VN."}, "notes": ["The spectrum is that of independent particles, without local fields or spin–orbit coupling. The free electrons' damping isn't calculated, but taken as 0.1 eV. The transitions between bands are smeared by 0.1 eV, and their lifetimes, which would smooth peaks and dips, are left out.", "A reflectance is a flat surface's at normal incidence, and the colour is that of its mirror reflection in daylight. They and ε are means over polarisations. The film is free-standing and has that mean ε, and the sunlight is AM1.5G. The sphere is far smaller than the wavelength, and a value for a range is a mean over photon energy.", "The lowest plasmon is taken as the first energy at which ε₁ rises through zero with an ε₂ under 2, or under 5 if that zero is sharp. The strongest peak of energy loss can lie far higher. Over 8 eV ε₁ often grazes zero, so the plasmon can be many eV wide, and another zero could have counted. Its energy hasn't been tested against measurement."], "structure": {"cell": {"a": 4.056, "c": 12.127}, "sites": [["Ca", "2g", 0, 0, 0.3297], ["Sc", "1a", 0, 0, 0], ["Pd", "1c", 0.5, 0.5, 0], ["Pd", "2e", 0, 0.5, 0.5], ["Pd", "2h", 0.5, 0.5, 0.3293], ["Pd", "4i", 0, 0.5, 0.1564]], "relaxed_in": "r²SCAN", "starting_structure": "a calculated one from the Alexandria database"}, "values": {"unscreened_plasma_energy_of_free_electrons_eV": 4.13, "least_unscreened_plasma_energy_over_polarisations_eV": 4.07, "polarisation_of_plasmon_and_onset": "none, as they are those of the mean ε", "lowest_plasmon_eV": 8.95, "interband_onset_eV": null, "reflectance_percent": {"450 nm": 55, "550 nm": 50, "633 nm": 52, "650 nm": 51}, "permittivity_at_633_nm": {"ε1": 4.3, "ε2": 22}, "interband_ε2": {"0.5 eV": 37, "0.75 eV": 12, "1 eV": 18, "1.25 eV": 19, "1.5 eV": 20, "2 eV": 21, "3 eV": 13, "5 eV": 6.9}, "colour_CIELAB": {"L*": 77, "a*": 2, "b*": -2, "C*": 3}, "sunlight_absorbed_by_an_opaque_piece_percent": 46, "daylight_through_a_10_nm_film_percent": 23, "width_of_hyperbolic_range_eV": 0.0, "absorption_of_a_small_sphere_in_water_um2_per_um3": {"400 to 700 nm": 15, "700 to 1350 nm": 6.2}, "mean_interband_ε2_from_800_to_2500_nm": 18}, "ground_state": {"method": "r²SCAN", "program": "dft", "energy_above_hull_meV_per_atom": 33, "magnetic_order": "none"}, "notes_on_the_results": {"notes": ["The free electrons' plasma energy is 4.13 eV (4.2 across c and 4.1 along c). The mean ε₁ first rises through zero at 0.93 eV, but with an ε₂ of 17 that is too damped to count as a plasmon. The lowest zero that is sharp, or has little loss, is the plasmon at 8.95 eV.", "Up to 8 eV, the mean ε₂ of the transitions between bands has a local peak of 21 at 2.0 eV. It is already over 1 at 0.3 eV, the lowest energy that is looked at, so no onset is given. A clear window, in which it stays under 1 just above the plasmon, is looked for only where the plasmon lies under 5 eV.", "The absorption of a small sphere of it in water has no strong, clear peak between 0.5 and 5 eV, but rises to 74 μm² per μm³ by 5 eV. The sphere's plasmon needs ε₁ near −3.5 and a small ε₂.", "From 3.71 eV to 3.94 eV, ε₁ is negative for one polarisation and positive for another, and that is the widest of several such stretches. But to count as hyperbolic it has to be larger in size than ε₂ in both, and no such range is 0.05 eV wide. Within that stretch it comes nearest at 3.82 eV, where ε is −1.3 + 12i across c and 1.2 + 12i along c."]}, "run_times": {"this_property": ["r²SCAN single point with independent-particle optics (12 atoms, 288 k-points, 218 bands, k·p interpolation between the k-points): 2.4 min on 4 vCPUs (AMD EPYC)."]}}